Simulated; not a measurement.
{"formula": "Sc2O3", "space_group": "R-3c", "property": "effective masses", "method": {"name": "r²SCAN without spin–orbit coupling or phonons, as the bare bands' conductivity masses, averaged over each edge's carriers at 300 K", "program": "The DFT code and BoltzTraP2 26.3.1", "known_error": "We have no test on bands as narrow as its holes', whose masses depend strongly on the functional, and whose real carriers often hop as small polarons, while in our tests the electrons' masses of 12 semiconductors were 8% off HSE06's."}, "notes": ["A carrier's mass is the harmonic mean over directions.", "The distance to the next band is the least at one k-point, among the states within 0.1 eV of the edge.", "Coordinates of k are in the reciprocal axes of the conventional cell.", "The remaining notes are on the crystal's structure and ground state.", "The gap in r²SCAN is typically 20 to 30% too narrow, by our tests."], "caution": "The crystal's structure or ground state is in some doubt; see the notes after the results.", "values": {"electron_mass_mₑ": 2.1, "electron_masses_by_direction_mₑ": {"in the ab plane": 1.6, "along c": 4.4}, "electron_density_of_states_mass_mₑ": 7.8, "effective_density_of_conduction_states_at_300_K_per_cm3": 5.5e+20, "conduction_bottom_at": "near k = (0.29, 0.29, 0)", "distance_to_the_next_conduction_band_eV": 0.0, "hole_mass_mₑ": 5.4, "hole_masses_by_direction_mₑ": {"in the ab plane": 6.8, "along c": 3.8}, "hole_density_of_states_mass_mₑ": 9.7, "effective_density_of_valence_states_at_300_K_per_cm3": 7.6e+20, "valence_top_at": "Γ", "distance_to_the_next_valence_band_eV": 0.0}, "structure": {"cell": {"a": 5.333, "c": 14.222}, "sites": [["Sc", "12c", 0, 0, 0.1441], ["O", "18e", 0.2992, 0, 0.25]], "relaxed_in": "r²SCAN", "starting_structure": "a calculated one from the Materials Project"}, "ground_state": {"method": "r²SCAN", "program": "dft", "energy_above_hull_meV_per_atom": 37, "magnetic_order": "none"}, "notes_on_the_results": {"notes": ["The remaining notes are on the crystal's structure and ground state.", "The crystal lies 37 meV per atom above another structure of this formula, a measured one (COD 4501808) in space group Ia-3."]}, "run_times": {"this_property": ["r²SCAN single point with band energies, 2 runs (10 atoms, 108 k-points): 7 s (bands at 55 k-points) and 8 s (bands at 25 k-points) on 4 vCPUs (AMD EPYC).", "r²SCAN single point with band energies, 4 runs (10 atoms, 108 k-points): from 7 s (bands at 320 k-points) to 11 s (bands at 283 k-points) on 16 vCPUs (AMD EPYC), summing to 34 s.", "BoltzTraP2, band interpolation and Boltzmann transport (10 atoms, 6 bands, 593 irreducible k-points): 23 s on 4 vCPUs (AMD EPYC).", "Together these used 12 vCPU-minutes."]}}